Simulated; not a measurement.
{"material": "amorphous Al₅₄Hf₂₅La₂₁ oxide", "family": "amorphous high-κ oxides", "design": {"base": "Al", "second": "Hf", "second_percent": 25, "third": "La", "third_percent": 21, "fourth": null, "fourth_percent": 0, "nitrogen": 0}, "nominal_atomic_percent": {"Al": 20.57, "Hf": 9.52, "La": 8.0, "O": 61.9}, "method": "One cell of this glass, which learned potentials quenched from the melt and DFT then relaxed. One cell's values scatter about the glass's. Springs kept the hot anions from pairing. So fast a quench leaves more disorder than a real glass has, and the composition may really crystallise or unmix. VASP then calculated the cells in r²SCAN+rVV10 at one k-point, without spin. A cell counts as relaxed if no force is over 0.15 eV/Å. A learned potential proposes how the ions follow a strain or a field, and directions in which it slides are pinned. That can leave one cell's modulus a fifth too high. The moduli are Voigt's averages, an upper bound. Neighbours are counted within 1.32 times the cation's usual distance to its three nearest anions, and their means are over the cations. The mean bond length averages each kind of bond's median. The formation energy is from the elements' crystals and molecules, whose runs had their own cutoff and k-meshes, with no correction. The electrons' responses are plain r²SCAN's. The spectrum is of independent electrons on a finer mesh, with the empty bands raised by HSE06's shift. Tauc's line is fitted where α is 30,000 to 200,000 per cm, and no gap is given where it ends well below the cells' lowest transitions. The index is at 633 nm, from ε∞ in a finite field, with that spectrum's dispersion.", "check_against_measurements": {"summary": "Against measurements on dense films and bulk glasses of oxides and oxynitrides, this method's mean error, and its root-mean-square error in a change, were: density 1% low and 5% (45 cases); Young's modulus 18% low and 21% (29 cases); index 1% high and 3% (34 cases); dielectric constant κ 3% low and 37% (76 cases); Tauc gap 13% low and 23% (31 cases, and 1 with no value). Over amorphous materials of all sorts, they were 1% high and 2% for 50 bond lengths, and 1% high and 13% for 53 coordination numbers. No formation energy or thermal conductivity was compared.", "properties": {"density": {"bar": "met", "least_change_taken_as_resolved": "12%"}, "Young's modulus": {"bar": "missed, with an error in a change of 21% (23% among films), against a bar of 11% and 64% for predicting no change", "least_change_taken_as_resolved": "26%"}, "refractive index": {"bar": "missed, with an error in a change of 4.1% among films, against a bar of 3.5% and 19% for predicting no change", "least_change_taken_as_resolved": "7%"}, "dielectric constant κ": {"bar": "missed, with an error in a change of 37% (45% among films), against a bar of 15% and 90% for predicting no change", "least_change_taken_as_resolved": "57%"}, "Tauc gap": {"bar": "missed, with an error in a change of 23%, against a bar of 9% and 39% for predicting no change", "least_change_taken_as_resolved": "26%"}, "mean bond length": {"bar": "missed, with an error in a change of 2.7% among films, against a bar of 2% and 22% for predicting no change", "least_change_taken_as_resolved": "4%"}, "mean coordination number": {"bar": "missed, with an error in a change of 13% (15% among films), against a bar of 10% and 69% for predicting no change", "least_change_taken_as_resolved": "17%"}}}, "atoms_in_the_cell": {"Al": 20, "Hf": 10, "La": 8, "O": 62}, "density_g_per_cm3": 5.747, "youngs_modulus_gpa": 116.651, "mean_coordination": 5.447, "mean_bond_length_angstrom": 2.085, "formation_energy_ev_per_atom": -3.498, "static_dielectric_constant": 14.505, "refractive_index": 1.873, "tauc_gap_ev": 5.918, "bulk_modulus_gpa": 102.441, "shear_modulus_gpa": 44.516, "electronic_dielectric_constant": 3.432, "hse06_gap_between_levels_at_gamma_ev": 5.364, "failures": [], "structure_from_the_learned_potential": {"cubic_cell_side_angstrom": 10.901, "positions_angstrom": {"Al": [[0.733, 4.901, 8.842], [6.351, 8.72, 4.517], [8.236, 10.658, 6.472], [1.015, 3.975, 3.56], [8.229, 5.395, 0.94], [10.778, 7.321, 0.186], [6.461, 5.41, 8.889], [4.653, 4.054, 2.153], [4.02, 0.697, 0.41], [8.365, 10.119, 3.331], [5.437, 9.895, 7.442], [5.146, 5.966, 0.25], [7.354, 5.947, 6.154], [5.969, 6.225, 3.379], [3.337, 6.542, 8.851], [3.472, 8.475, 0.423], [0.28, 9.763, 1.981], [0.635, 2.084, 8.206], [4.566, 7.138, 5.867], [2.445, 1.695, 2.569]], "Hf": [[10.223, 4.696, 5.993], [3.803, 4.25, 5.036], [5.954, 0.901, 2.885], [3.309, 9.95, 3.58], [3.035, 1.348, 6.528], [1.536, 7.328, 6.156], [2.069, 6.986, 3.159], [9.491, 10.433, 9.845], [2.958, 3.181, 10.062], [6.378, 9.288, 10.834]], "La": [[6.755, 2.513, 6.664], [0.126, 0.751, 4.72], [9.255, 7.181, 3.485], [6.736, 2.511, 10.593], [1.847, 9.845, 8.823], [7.917, 3.397, 3.429], [10.543, 2.183, 0.574], [9.528, 7.584, 8.145]], "O": [[5.864, 0.171, 0.724], [5.432, 5.621, 6.271], [6.301, 1.983, 4.458], [5.59, 8.589, 6.265], [10.302, 10.731, 0.856], [2.45, 2.251, 8.289], [7.352, 8.831, 2.716], [4.931, 6.142, 9.337], [9.399, 6.671, 1.073], [1.59, 10.731, 2.616], [4.333, 2.859, 6.327], [3.257, 10.12, 10.789], [0.241, 0.721, 9.297], [6.645, 0.223, 7.076], [5.452, 4.546, 3.882], [7.983, 0.797, 2.706], [7.507, 5.601, 2.548], [6.877, 5.469, 10.706], [5.298, 10.185, 3.969], [5.914, 2.782, 1.908], [9.252, 6.481, 6.032], [7.896, 9.664, 5.031], [0.613, 7.999, 1.74], [1.034, 0.931, 6.79], [5.628, 9.448, 9.107], [4.951, 7.578, 4.08], [7.177, 6.937, 4.662], [1.583, 5.244, 2.476], [4.475, 1.821, 10.027], [5.125, 7.817, 0.425], [0.624, 5.819, 7.229], [3.298, 7.362, 7.268], [9.052, 9.926, 7.855], [0.776, 2.347, 2.883], [10.077, 9.713, 3.4], [4.848, 5.87, 1.994], [7.504, 6.347, 7.903], [3.135, 8.449, 2.142], [9.019, 1.171, 5.764], [4.252, 4.298, 0.316], [8.715, 3.697, 1.03], [2.641, 7.637, 10.041], [0.638, 8.668, 7.206], [10.542, 3.434, 7.533], [3.809, 10.632, 7.275], [1.714, 3.779, 5.194], [3.079, 6.186, 4.978], [3.942, 0.703, 2.238], [10.797, 6.1, 9.804], [2.521, 4.999, 8.988], [0.77, 3.356, 9.81], [10.849, 8.76, 9.985], [3.357, 3.263, 3.135], [8.574, 1.248, 10.204], [0.517, 6.776, 4.47], [2.715, 0.848, 4.572], [2.395, 1.947, 0.711], [8.099, 4.298, 5.771], [6.55, 3.713, 8.612], [8.211, 8.937, 10.345], [2.254, 8.696, 4.694], [10.19, 4.249, 4.029]]}}, "structure_relaxed_by_dft": {"cubic_cell_side_angstrom": 10.856, "positions_angstrom": {"Al": [[0.657, 4.8, 8.729], [6.252, 8.71, 4.727], [8.169, 10.613, 6.372], [0.912, 4.014, 3.42], [8.19, 5.368, 0.936], [10.773, 7.242, 0.147], [6.438, 5.428, 8.845], [4.582, 4.052, 2.173], [4.026, 0.677, 0.44], [8.34, 10.086, 3.165], [5.448, 9.849, 7.603], [5.118, 5.964, 0.265], [7.388, 5.922, 6.107], [5.877, 6.244, 3.383], [3.269, 6.462, 8.832], [3.517, 8.469, 0.389], [0.31, 9.677, 1.955], [0.666, 2.07, 8.232], [4.567, 7.049, 5.954], [2.381, 1.636, 2.589]], "Hf": [[10.285, 4.706, 5.872], [3.66, 4.185, 4.972], [5.925, 0.917, 2.904], [3.339, 9.895, 3.579], [3.045, 1.271, 6.564], [1.538, 7.327, 6.079], [2.172, 6.94, 3.086], [9.437, 10.348, 9.736], [2.933, 3.16, 10.064], [6.531, 9.228, 0.184]], "La": [[6.675, 2.551, 6.665], [0.13, 0.634, 4.734], [9.262, 7.122, 3.433], [6.697, 2.487, 10.585], [1.842, 9.777, 8.793], [7.868, 3.393, 3.425], [10.461, 2.093, 0.591], [9.54, 7.54, 8.072]], "O": [[5.841, 0.202, 0.803], [5.52, 5.592, 6.309], [6.237, 2.032, 4.47], [5.597, 8.517, 6.416], [10.242, 10.613, 0.836], [2.477, 2.155, 8.326], [7.383, 8.965, 2.239], [4.884, 6.09, 9.301], [9.416, 6.581, 1.081], [1.57, 10.694, 2.63], [4.229, 2.858, 6.307], [3.199, 10.102, 10.755], [0.23, 0.69, 9.265], [6.59, 0.215, 7.017], [5.341, 4.566, 3.885], [7.98, 0.886, 2.725], [7.396, 5.635, 2.511], [6.846, 5.5, 10.662], [5.314, 10.153, 4.034], [5.852, 2.793, 1.944], [9.245, 6.462, 5.893], [7.836, 9.616, 4.881], [0.693, 7.939, 1.683], [1.04, 0.979, 6.77], [5.693, 9.539, 9.27], [4.888, 7.603, 4.161], [7.125, 6.978, 4.624], [1.628, 5.222, 2.359], [4.467, 1.824, 10.034], [5.159, 7.794, 0.438], [0.585, 5.884, 7.174], [3.261, 7.288, 7.256], [9.016, 9.885, 7.732], [0.703, 2.326, 2.895], [10.028, 9.597, 3.353], [4.683, 5.908, 2.028], [7.55, 6.302, 7.859], [3.196, 8.465, 2.119], [8.971, 1.178, 5.704], [4.244, 4.288, 0.343], [8.648, 3.659, 1.027], [2.633, 7.567, 10.042], [0.649, 8.721, 7.067], [10.667, 3.521, 7.538], [3.794, 10.496, 7.319], [1.496, 3.925, 5.112], [3.095, 6.139, 4.973], [3.923, 0.685, 2.279], [10.716, 6.027, 9.709], [2.452, 4.922, 8.912], [0.76, 3.288, 9.81], [10.839, 8.685, 9.897], [3.273, 3.225, 3.143], [8.507, 1.184, 10.153], [0.576, 6.712, 4.379], [2.701, 0.841, 4.592], [2.384, 1.927, 0.756], [8.127, 4.251, 5.764], [6.526, 3.711, 8.625], [8.235, 8.801, 10.208], [2.244, 8.649, 4.627], [10.065, 4.406, 3.849]]}}, "run_times": ["melt and quench on the learned potential PET-MAD-S 1.6 (with VASP's single points, to correct its pressure), 6 runs (97 to 100 atoms): 6,725 to 9,910 s each on 4 vCPUs (AMD EPYC).", "r²SCAN+rVV10 relaxation in VASP, 6 runs (97 to 100 atoms): 473 to 850 s each on 16 vCPUs (AMD EPYC, Intel Xeon).", "r²SCAN response to a field in VASP, 4 runs (97 to 100 atoms): 1,318 to 2,296 s each on 16 vCPUs (AMD EPYC, Intel Xeon).", "r²SCAN+rVV10 force constants in VASP, 4 runs (97 to 100 atoms): 738 to 1,584 s each on 16 vCPUs (AMD EPYC).", "r²SCAN+rVV10 elastic constants in VASP, 6 runs (97 to 100 atoms): 1,254 to 2,341 s each on 16 vCPUs (AMD EPYC, Intel Xeon).", "HSE06 levels in VASP, 4 runs (97 to 100 atoms): 268 to 291 s each on 16 vCPUs (AMD EPYC, Intel Xeon).", "r²SCAN optical spectrum in VASP, 4 runs (97 to 100 atoms): 588 to 1,037 s each on 16 vCPUs (AMD EPYC)."]}